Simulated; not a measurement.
{"formula": "ScPt2Ga", "space_group": "P6_3/mmc", "property": "orbital make-up of the electronic states", "method": {"name": "r²SCAN, with Löwdin's projections of the states", "program": "our DFT code", "known_error": "In our tests on 61 crystals, our DFT code and VASP agreed within 0.05 eV on a centre and 1 point on a share nine times in ten, but another choice of orbitals often changes a share by 10 to 60% of itself, and typically moves a centre by 0.1 eV, or by 0.3 for an early metal's d and 0.7 for a metal's p."}, "notes": ["Our DFT code projects the states on free atoms' orbitals, made orthogonal by Löwdin's method, and our own script averages over energy, so counts and shares are approximate.", "A shell's centre is the mean energy of the middle 80% of its filled states, over all its element's atoms, and its marks are the means around their 10% and 90% points. Its count includes its share of the bonds, so a formally empty shell has one too.", "Energies are from the Fermi level, and states are counted down to −12 eV, or −17 for Sc 3d, Ga 4s and Ga 4p. A shell may have gaps between its marks, so its centre is a mean and needn't be a level. Weight in a distant band can pull a mark far out, and the centre too.", "Densities of states are of both spins, and are converged to about 5%, except beside narrow peaks and in dips. Those at the Fermi level are averaged over about 0.1 eV, so beside a steep edge they take in its tail.", "The rest of the states lies in shells that aren't named, such as most elements' outer s, or in no orbital, as between the atoms. Most metals' empty p shells aren't projected on, so their neighbours' counts and shares take in part of that weight.", "The d shell of Sc is wide enough to take in part of the neighbours' states, so its weight in the filled states and at the Fermi level can be too high.", "These states are calculated without spin–orbit coupling, which would split Pt 5d."], "values": {"filled_shells": {"Sc 3d": {"electrons_per_atom": 1.7, "centre_eV": -2.57, "lower_mark_eV": -5.9, "upper_mark_eV": -0.3}, "Pt 5d": {"electrons_per_atom": 9.0, "centre_eV": -3.6, "lower_mark_eV": -5.4, "upper_mark_eV": -1.7}, "Ga 4s": {"electrons_per_atom": 1.3, "centre_eV": -7.07, "lower_mark_eV": -9.3, "upper_mark_eV": -1.5}, "Ga 4p": {"electrons_per_atom": 2.3, "centre_eV": -3.86, "lower_mark_eV": -6.6, "upper_mark_eV": -0.5}}, "states_at_the_fermi_level_per_eV_per_atom": 0.59, "mean_states_per_eV_per_atom_in_ranges_from_the_fermi_level": {"−1.5 to 0 eV": 0.51, "−0.3 to 0 eV": 0.49, "0 to 0.3 eV": 0.56, "0 to 1.5 eV": 0.34}, "shares_at_the_fermi_level_percent": {"Ga 4p": 32, "Sc 3d": 32, "Pt 5d": 19, "Ga 4s": 2, "the rest": 15}, "states_at_the_fermi_level_per_eV_per_atom_of_its_element": {"Sc 3d": 0.75, "Pt 5d": 0.22, "Ga 4s": 0.039, "Ga 4p": 0.76}}, "structure": {"cell": {"a": 4.263, "c": 8.672}, "sites": [["Sc", "2c", "1/3", "2/3", 0.25], ["Pt", "4f", "1/3", "2/3", 0.5893], ["Ga", "2a", 0, 0, 0]], "relaxed_in": "r²SCAN", "starting_structure": "a calculated one from the Open Quantum Materials Database"}, "ground_state": {"method": "r²SCAN", "program": "our DFT code", "energy_above_hull_meV_per_atom": 7, "magnetic_order": "none"}, "notes_on_the_results": {"notes": ["Within 1.5 eV of the Fermi level the density of states, per eV and atom and averaged over about 0.1 eV, is highest (0.88) at the lower end of that range. Within 1.5 eV of the Fermi level it is lowest (0.16) at +1.20 eV."]}, "run_times": {"this_property": ["Our DFT code, r²SCAN single point with density of states (8 atoms, 400 k-points, 2,592-point k-mesh for the density of states): 36 s on 4 vCPUs (AMD EPYC)."]}}